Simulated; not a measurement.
{"formula": "Ba2CuMoO6", "space_group": "I4/mmm", "property": "electric field gradients and quadrupole couplings", "method": {"name": "r²SCAN+U (U = 3 eV on Cu and 2.7 eV on Mo)", "program": "dft", "known_error": "In our tests on 74 crystals, none a known magnet or with a U, 83 quadrupole couplings lay typically 10% from the measured ones, but small ones can be far off, and in four salts with nearly degenerate d orbitals Fe's Mössbauer splittings were mostly 1.6 to 3 times too large."}, "notes": ["The gradients are for atoms at rest. Vzz is the tensor's principal value of largest size. A coupling is the size of eQVzz/h, for the isotope's tabulated quadrupole moment Q (Stone, IAEA, INDC(NDS)-0833, 2021). A site's number counts its element's sites in the structure's order.", "The gradients are those of the magnetic state, whose order, uneven filling of the orbitals or slight distortion can give a site a gradient or an asymmetry that the structure's symmetry forbids. Where it makes a site's atoms differ, the largest is given. An NQR line leaves out the hyperfine field of that order, which would split it.", "The remaining notes are on the crystal's structure and ground state.", "In our tests on ten oxides and oxychlorides of divalent Cu, the gap in r²SCAN with a U missed measured ones by 0.4 eV on average, and was from 1.0 too narrow to 0.4 too wide.", "r²SCAN+U can choose the wrong magnetic order, or give one to a crystal that really has none.", "With a U, an order of the d orbitals can distort a crystal far more than it really does."], "caution": "The crystal's structure or ground state is in some doubt; see the notes after the results.", "structure": {"cell": {"a": 5.556, "c": 8.676}, "sites": [["Ba", "4d", 0, 0.5, 0.25], ["Cu", "2a", 0, 0, 0], ["Mo", "2b", 0, 0, 0.5], ["O", "4e", 0, 0, 0.2804], ["O", "8h", 0.2543, 0.2543, 0]], "relaxed_in": "r²SCAN+U (U = 3 eV on Cu and 2.7 eV on Mo)", "starting_structure": "a calculated one from the Alexandria database"}, "values": {"sites": {"Ba": {"Vzz_1e21_V_per_m2": -0.141, "asymmetry": 0.02, "isotope": "137Ba", "quadrupole_coupling_size_MHz": 0.805, "highest_NQR_line_MHz": 0.403}, "Cu": {"Vzz_1e21_V_per_m2": -18.9, "asymmetry": 0.0, "Vzz_axis": "along c", "isotope": "63Cu", "quadrupole_coupling_size_MHz": 101, "highest_NQR_line_MHz": 50.3}, "Mo": {"Vzz_1e21_V_per_m2": -7.53, "asymmetry": 0.03, "isotope": "95Mo", "quadrupole_coupling_size_MHz": 4.0, "highest_NQR_line_MHz": 1.2}, "O1": {"Vzz_1e21_V_per_m2": 0.79, "asymmetry": 0.01, "isotope": "17O", "quadrupole_coupling_size_MHz": 0.492, "highest_NQR_line_MHz": 0.147}, "O2": {"Vzz_1e21_V_per_m2": 5.41, "asymmetry": 0.14, "isotope": "17O", "quadrupole_coupling_size_MHz": 3.35, "highest_NQR_line_MHz": 1.0}}}, "ground_state": {"method": "r²SCAN+U", "program": "dft", "energy_above_hull_meV_per_atom": 12, "magnetic_order": "antiferromagnetic"}, "notes_on_the_results": {"notes": ["By Löwdin's projections, Cu's d orbitals hold 9.25 electrons, and dxy + dx²−y² − (dxz + dyz)/2 − dz² is −0.67, with z along the axis of Vzz. These counts move charge from anions to cations, so they compare only between sites with like neighbours, and to about 0.03 electron. A positive imbalance makes Vzz more positive, but uneven p orbitals, which aren't counted, often outweigh it.", "The remaining notes are on the crystal's structure and ground state.", "The crystal's relaxation began in space group Fm-3m with 10 atoms in the primitive cell, and didn't keep that symmetry.", "The electrons with a U may settle in several states, and this is the lowest that a search found in this cell."]}, "run_times": {"this_property": ["r²SCAN+U single point with electric field gradients (20 atoms, 256 k-points, spin-polarised): 43 s on 16 vCPUs (AMD EPYC).", "r²SCAN+U single point (20 atoms, 256 k-points, spin-polarised): 55 s on 16 vCPUs (AMD EPYC).", "Together these used 26 vCPU-minutes."]}}